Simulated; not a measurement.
{"material": "amorphous Al₀.₈Y₀.₂O₁.₅ on Ge", "family": "amorphous insulators on silicon, germanium and other cubic channels", "design": {"channel": "Ge", "host": "Al", "guest": "Y", "share": 0.2, "nitrogen": 0}, "what": "one periodic stack of amorphous Al₀.₈Y₀.₂O₁.₅ and Ge(001), with two interfaces", "formula": "Al48Y12Ge88O106", "method": "A stack is periodic, with two abrupt interfaces on Ge(001), and has no native oxide, interlayer, hydrogen or fixed charge. The insulator has just enough extra anions to take the electrons of the faces' cut bonds. The insulator was melted and quenched between the faces by the learned potential PET-MAD, with every mass set to 25 u, under restraints that keep the channel whole, its back bonds free of anions, the anions apart and the film unpolarised. Then r²SCAN relaxed it for up to about eight steps at one k-point, with the channel's inner planes held, and lined up the two sides by the potentials at their atoms. The insulator's edges are medians over 6 cells of the glass alone, which PET-MAD quenched and r²SCAN relaxed. They are from PBE0 with 1/ε∞ of exact exchange, in one snapshot of PET-MAD's zero-point and 300 K vibrations. The channel's edges are HSE06's at r²SCAN's lattice, with the valence edge raised as spin–orbit coupling raises r²SCAN's. The code is our DFT code, but for the channel's lattice and spin–orbit shift and the glass's ε∞, which are VASP's.", "check_against_measurements": {"summary": "This method failed its check, against internal photoemission from one group on 12 channels and photoemission from seven groups on silicon. Between channels, a change in the insulator's conduction edge over the channel's valence edge was 0.68 eV off (root mean square), where 0.5 was allowed and predicting no change gives 0.70. A change of insulator was 0.69 eV off for electrons, against 0.64, and 0.87 for holes, against 0.92. Without silica, both were about twice as far off as predicting no change. Against internal photoemission, the conduction edges of insulators other than silica lay 0.5 eV too low on silicon, on average, and 0.5 eV too high on germanium. Barriers for holes were 0.7 eV too high on average, and Al₂O₃'s and HfO₂'s on silicon 0.9 to 2.3 eV too high. Nine of the alloy channels weren't compared, SiGe among them. The channel's gap, which the barrier for electrons subtracts, is unchecked, as are the density, the permittivity and the bonds.", "properties": {}}, "caveats": ["The potential feels no long-range field, and it sets where the ions near the interface end up, and so the interface's dipole. Melting eight pairs again in r²SCAN moved their mean barriers by up to 0.7 eV, and the standard errors leave that out.", "A stack has a gap if r²SCAN gives it over 0.3 eV at its one k-point. The others are averaged in, and the mean is unsound if they are the majority.", "By our own rule, a cell is partly crystallised if its cations' strongest Bragg peak is over half a perfect crystal's. Glassy ones have 0.15 to 0.4 of it, and some lie between.", "The hybrid's gaps of these glasses can miss those of real films by about 2 eV either way. Silica's is 9.9 eV against a measured 8.9 (Afanas'ev and Stesmans, 2000)."], "against_photoemission": "This very pair wasn't compared. In the check's Al₂O₃ on Ge, the insulator's conduction edge over the channel's valence edge is 0.58 eV above one group's measured value, and the barrier for holes is 0.48 eV above what follows from that group's gap of the insulator. This design may miss by another amount.", "this_stack": {"electron_barrier_ev": 3.238, "hole_barrier_ev": 3.036, "r2scan_gap_at_one_k_point_ev": 0.124}, "mean_of_all_stacks": {"electron_barrier_ev": 3.203, "hole_barrier_ev": 3.071, "percent_with_a_gap": 60.0}, "partly_crystallised": false, "strongest_bragg_peak_of_the_cations": 0.165, "mean_atom_of_the_channel_faces": {"bonds_to_insulator_anions": 1.938, "bonds_to_insulator_cations": 0.062, "bonds_along_the_face": 0.0, "share_with_under_four_bonds": 0.062}, "largest_force_left_ev_angstrom": 0.335, "quench_ps": 14.1, "structure_from_learned_potential": {"lattice_angstrom": [[11.361, 0.0, 0.0], [0.0, 11.361, 0.0], [0.0, 0.0, 32.88]], "sites_fractional": [["Ge", 0.0168, 0.0144, 0.4292], ["Ge", 0.2385, 0.212, 0.4354], ["Ge", 0.9964, 0.4877, 0.433], ["Ge", 0.3201, 0.7833, 0.4442], ["Ge", 0.4979, 1.0, 0.4185], ["Ge", 0.7794, 0.2817, 0.4274], ["Ge", 0.5349, 0.5205, 0.431], ["Ge", 0.7478, 0.7329, 0.4332], ["Ge", 0.1342, 0.3691, 0.3932], ["Ge", 0.3662, 0.124, 0.3826], ["Ge", 0.1432, 0.8665, 0.396], ["Ge", 0.3875, 0.6337, 0.3925], ["Ge", 0.63, 0.3787, 0.3862], ["Ge", 0.8877, 0.134, 0.3867], ["Ge", 0.6383, 0.8701, 0.3873], ["Ge", 0.8864, 0.6252, 0.3891], ["Ge", 0.0094, 0.2582, 0.3448], ["Ge", 0.2433, 0.9927, 0.3448], ["Ge", 0.0088, 0.7547, 0.3483], ["Ge", 0.2551, 0.5035, 0.3498], ["Ge", 0.5, 0.253, 0.3454], ["Ge", 0.7566, 0.0046, 0.3464], ["Ge", 0.5052, 0.7521, 0.3453], ["Ge", 0.7559, 0.5051, 0.3451], ["Ge", 0.125, 0.125, 0.3023], ["Ge", 0.375, 0.375, 0.3023], ["Ge", 0.125, 0.625, 0.3023], ["Ge", 0.375, 0.875, 0.3023], ["Ge", 0.625, 0.125, 0.3023], ["Ge", 0.875, 0.375, 0.3023], ["Ge", 0.625, 0.625, 0.3023], ["Ge", 0.875, 0.875, 0.3023], ["Ge", 0.0, 0.0, 0.2591], ["Ge", 0.25, 0.25, 0.2591], ["Ge", 0.0, 0.5, 0.2591], ["Ge", 0.25, 0.75, 0.2591], ["Ge", 0.5, 0.0, 0.2591], ["Ge", 0.75, 0.25, 0.2591], ["Ge", 0.5, 0.5, 0.2591], ["Ge", 0.75, 0.75, 0.2591], ["Ge", 0.125, 0.375, 0.216], ["Ge", 0.375, 0.125, 0.216], ["Ge", 0.125, 0.875, 0.216], ["Ge", 0.375, 0.625, 0.216], ["Ge", 0.625, 0.375, 0.216], ["Ge", 0.875, 0.125, 0.216], ["Ge", 0.625, 0.875, 0.216], ["Ge", 0.875, 0.625, 0.216], ["Ge", 0.0, 0.25, 0.1728], ["Ge", 0.25, 0.0, 0.1728], ["Ge", 0.0, 0.75, 0.1728], ["Ge", 0.25, 0.5, 0.1728], ["Ge", 0.5, 0.25, 0.1728], ["Ge", 0.75, 0.0, 0.1728], ["Ge", 0.5, 0.75, 0.1728], ["Ge", 0.75, 0.5, 0.1728], ["Ge", 0.125, 0.125, 0.1296], ["Ge", 0.375, 0.375, 0.1296], ["Ge", 0.125, 0.625, 0.1296], ["Ge", 0.375, 0.875, 0.1296], ["Ge", 0.625, 0.125, 0.1296], ["Ge", 0.875, 0.375, 0.1296], ["Ge", 0.625, 0.625, 0.1296], ["Ge", 0.875, 0.875, 0.1296], ["Ge", 0.9963, 0.0052, 0.0835], ["Ge", 0.2517, 0.252, 0.0855], ["Ge", 0.9988, 0.5016, 0.0878], ["Ge", 0.2529, 0.7511, 0.0879], ["Ge", 0.5016, 0.9999, 0.0871], ["Ge", 0.7542, 0.2483, 0.0837], ["Ge", 0.4973, 0.5026, 0.0837], ["Ge", 0.7517, 0.7558, 0.0855], ["Ge", 0.13, 0.3876, 0.046], ["Ge", 0.3748, 0.1195, 0.044], ["Ge", 0.1308, 0.8747, 0.046], ["Ge", 0.3829, 0.645, 0.0417], ["Ge", 0.6277, 0.3768, 0.0408], ["Ge", 0.8737, 0.1263, 0.0353], ["Ge", 0.6485, 0.9058, 0.044], ["Ge", 0.8842, 0.6316, 0.0447], ["Ge", 0.0062, 0.2742, 0.9998], ["Ge", 0.2696, 0.9743, 0.0005], ["Ge", 0.0197, 0.7455, 0.0004], ["Ge", 0.2283, 0.5403, 0.0043], ["Ge", 0.5141, 0.2274, 0.0006], ["Ge", 0.741, 0.0197, 0.9811], ["Ge", 0.5381, 0.7646, 0.0039], ["Ge", 0.7473, 0.5229, 0.0021], ["O", 0.5963, 0.4916, 0.7182], ["O", 0.0292, 0.3326, 0.6985], ["O", 0.3626, 0.5654, 0.6609], ["O", 0.471, 0.3815, 0.5534], ["Al", 0.5262, 0.1594, 0.9192], ["Al", 0.1426, 0.2166, 0.672], ["O", 0.3378, 0.7281, 0.4935], ["Al", 0.6289, 0.4991, 0.8294], ["Al", 0.1876, 0.8347, 0.7128], ["O", 0.4061, 0.9148, 0.4522], ["O", 0.5484, 0.6305, 0.5357], ["O", 0.6614, 0.2764, 0.7217], ["O", 0.516, 0.5699, 0.9201], ["O", 0.4649, 0.3358, 0.6731], ["Al", 0.2116, 0.7688, 0.8797], ["Al", 0.7781, 0.1743, 0.7358], ["Al", 0.8755, 0.546, 0.8526], ["O", 0.5075, 0.7856, 0.8815], ["O", 0.1259, 0.6417, 0.9801], ["O", 0.9653, 0.367, 0.5226], ["Y", 0.2229, 0.1628, 0.8199], ["Al", 0.5407, 0.8697, 0.6619], ["Al", 0.9367, 0.0499, 0.7991], ["Al", 0.6407, 0.9439, 0.553], ["Al", 0.2502, 0.5641, 0.7057], ["Al", 0.5518, 0.4788, 0.523], ["Al", 0.4353, 0.7342, 0.5347], ["Al", 0.3929, 0.2705, 0.5258], ["Al", 0.7906, 0.8176, 0.6855], ["O", 0.2166, 0.3816, 0.8959], ["Y", 0.4717, 0.9245, 0.8341], ["Al", 0.1538, 0.2463, 0.9104], ["O", 0.797, 0.7736, 0.4818], ["O", 0.3102, 0.8885, 0.8953], ["O", 0.0588, 0.088, 0.6706], ["Al", 0.9157, 0.1806, 0.8817], ["O", 0.4586, 0.1236, 0.7182], ["Al", 0.1912, 0.9842, 0.9102], ["O", 0.9389, 0.8239, 0.9643], ["O", 0.71, 0.5349, 0.7847], ["O", 0.3186, 0.924, 0.7195], ["O", 0.5195, 0.9179, 0.7659], ["O", 0.6411, 0.0501, 0.5902], ["Y", 0.6206, 0.254, 0.5803], ["O", 0.1262, 0.1078, 0.4572], ["O", 0.9265, 0.8894, 0.6774], ["Al", 0.8178, 0.3395, 0.5171], ["O", 0.6492, 0.6484, 0.9939], ["Al", 0.4588, 0.4822, 0.6923], ["Al", 0.6815, 0.3952, 0.7577], ["O", 0.925, 0.5082, 0.6354], ["Al", 0.7693, 0.556, 0.645], ["Al", 0.165, 0.9034, 0.7997], ["O", 0.4893, 0.4496, 0.4753], ["O", 0.7975, 0.2284, 0.5558], ["Al", 0.7117, 0.9193, 0.777], ["O", 0.0979, 0.8404, 0.7556], ["Y", 0.6774, 0.6757, 0.9223], ["O", 0.748, 0.8316, 0.7361], ["Al", 0.5296, 0.0735, 0.76], ["O", 0.7602, 0.6645, 0.6835], ["O", 0.1652, 0.524, 0.8304], ["O", 0.9563, 0.0049, 0.5374], ["Y", 0.0368, 0.9211, 0.6198], ["Al", 0.4454, 0.646, 0.8808], ["O", 0.1717, 0.771, 0.8277], ["O", 0.5136, 0.2673, 0.8811], ["Y", 0.7515, 0.6574, 0.5364], ["Al", 0.1244, 0.355, 0.7405], ["O", 0.8316, 0.2824, 0.9078], ["O", 0.1845, 0.8843, 0.6615], ["O", 0.2362, 0.272, 0.7149], ["Al", 0.3629, 0.8932, 0.5853], ["O", 0.6988, 0.0079, 0.5068], ["O", 0.7976, 0.1026, 0.6869], ["O", 0.4191, 0.9271, 0.636], ["O", 0.6462, 0.1997, 0.6416], ["O", 0.5108, 0.7718, 0.6991], ["O", 0.4831, 0.5414, 0.8421], ["O", 0.2861, 0.1354, 0.6596], ["O", 0.2686, 0.2404, 0.5573], ["Al", 0.3738, 0.2247, 0.6939], ["Al", 0.0882, 0.4305, 0.8651], ["O", 0.9142, 0.9544, 0.4611], ["Al", 0.9417, 0.6291, 0.5986], ["Y", 0.1596, 0.0897, 0.5299], ["O", 0.3071, 0.2317, 0.4822], ["O", 0.6676, 0.8158, 0.8162], ["Al", 0.6239, 0.3205, 0.6727], ["O", 0.8875, 0.1735, 0.8276], ["Al", 0.8115, 0.804, 0.8381], ["Y", 0.0673, 0.642, 0.7915], ["O", 0.6781, 0.4339, 0.6411], ["O", 0.7625, 0.8472, 0.5518], ["O", 0.7052, 0.4456, 0.5295], ["O", 0.1797, 0.0193, 0.9612], ["O", 0.5988, 0.3584, 0.8051], ["O", 0.0485, 0.2695, 0.8705], ["Al", 0.0428, 0.4353, 0.6591], ["O", 0.9398, 0.0411, 0.9027], ["O", 0.3163, 0.4607, 0.9726], ["Y", 0.3383, 0.5101, 0.7972], ["O", 0.2329, 0.968, 0.5741], ["O", 0.0839, 0.2775, 0.7842], ["O", 0.8503, 0.9272, 0.8075], ["O", 0.0874, 0.2407, 0.9568], ["O", 0.3508, 0.3174, 0.815], ["Al", 0.1468, 0.3153, 0.5788], ["O", 0.4386, 0.2502, 0.9535], ["O", 0.5228, 0.1791, 0.5244], ["O", 0.8708, 0.3976, 0.4484], ["O", 0.6159, 0.135, 0.9689], ["O", 0.9052, 0.6809, 0.8271], ["Al", 0.3043, 0.9854, 0.6698], ["O", 0.0509, 0.1916, 0.5708], ["O", 0.6851, 0.909, 0.6559], ["O", 0.0807, 0.0258, 0.8131], ["O", 0.1391, 0.5522, 0.6676], ["O", 0.0574, 0.7256, 0.6085], ["O", 0.9501, 0.4445, 0.8217], ["Al", 0.8747, 0.4112, 0.9308], ["Al", 0.6296, 0.1345, 0.4891], ["Y", 0.2306, 0.6096, 0.6112], ["O", 0.9137, 0.3887, 0.9827], ["O", 0.7397, 0.2453, 0.4791], ["O", 0.4498, 0.6932, 0.7757], ["Al", 0.9087, 0.1257, 0.569], ["O", 0.7863, 0.651, 0.6026], ["O", 0.6872, 0.0707, 0.7636], ["Al", 0.9417, 0.8902, 0.9148], ["Al", 0.4931, 0.264, 0.8279], ["O", 0.8227, 0.8105, 0.8913], ["Y", 0.3963, 0.4175, 0.9173], ["O", 0.9656, 0.4976, 0.8956], ["O", 0.644, 0.6221, 0.4506], ["Al", 0.731, 0.0642, 0.6374], ["O", 0.8239, 0.3117, 0.7637], ["O", 0.2991, 0.9755, 0.8083], ["O", 0.8744, 0.0488, 0.6135], ["O", 0.296, 0.6454, 0.889], ["O", 0.0934, 0.8597, 0.8997], ["O", 0.133, 0.3281, 0.632], ["Al", 0.9354, 0.0388, 0.6965], ["O", 0.1467, 0.4716, 0.5655], ["O", 0.2684, 0.709, 0.7236], ["O", 0.071, 0.5428, 0.4752], ["O", 0.9209, 0.0897, 0.7477], ["O", 0.494, 0.1182, 0.8104], ["Y", 0.6336, 0.6715, 0.7458], ["O", 0.5041, 0.0179, 0.9013], ["O", 0.3429, 0.7381, 0.5792], ["O", 0.9413, 0.6028, 0.5461], ["O", 0.727, 0.5493, 0.8669], ["Al", 0.4118, 0.8049, 0.7404], ["Al", 0.9352, 0.3034, 0.8005], ["Al", 0.0382, 0.499, 0.5254], ["O", 0.5769, 0.115, 0.4408], ["O", 0.7689, 0.517, 0.9483], ["Al", 0.8391, 0.9222, 0.5076], ["O", 0.2207, 0.1217, 0.8874], ["O", 0.493, 0.8791, 0.5514], ["O", 0.3852, 0.897, 0.9767], ["Al", 0.4519, 0.8844, 0.9247], ["O", 0.3595, 0.4793, 0.7327], ["O", 0.1452, 0.5087, 0.7475], ["O", 0.5686, 0.8142, 0.9535]]}, "structure_after_r2scan": {"lattice_angstrom": [[11.361, 0.0, 0.0], [0.0, 11.361, 0.0], [0.0, 0.0, 32.88]], "sites_fractional": [["Ge", 0.0131, 0.0136, 0.4331], ["Ge", 0.2336, 0.2129, 0.4346], ["Ge", 0.9883, 0.4792, 0.4328], ["Ge", 0.3109, 0.7767, 0.4426], ["Ge", 0.4898, 0.9933, 0.4188], ["Ge", 0.7675, 0.2735, 0.4295], ["Ge", 0.5343, 0.5192, 0.4328], ["Ge", 0.7441, 0.7293, 0.4334], ["Ge", 0.1293, 0.3657, 0.3923], ["Ge", 0.3613, 0.1216, 0.3825], ["Ge", 0.1353, 0.8658, 0.3967], ["Ge", 0.3861, 0.6288, 0.3923], ["Ge", 0.6246, 0.3751, 0.387], ["Ge", 0.8798, 0.1275, 0.3892], ["Ge", 0.6338, 0.8665, 0.3876], ["Ge", 0.883, 0.6226, 0.3892], ["Ge", 0.003, 0.2525, 0.346], ["Ge", 0.2393, 0.9898, 0.3452], ["Ge", 0.0056, 0.7525, 0.3482], ["Ge", 0.2524, 0.5003, 0.3494], ["Ge", 0.4964, 0.2503, 0.3456], ["Ge", 0.7533, 0.0007, 0.3466], ["Ge", 0.5023, 0.7489, 0.3454], ["Ge", 0.7524, 0.5014, 0.3459], ["Ge", 0.125, 0.125, 0.3023], ["Ge", 0.375, 0.375, 0.3023], ["Ge", 0.125, 0.625, 0.3023], ["Ge", 0.375, 0.875, 0.3023], ["Ge", 0.625, 0.125, 0.3023], ["Ge", 0.875, 0.375, 0.3023], ["Ge", 0.625, 0.625, 0.3023], ["Ge", 0.875, 0.875, 0.3023], ["Ge", 0.0, 0.0, 0.2591], ["Ge", 0.25, 0.25, 0.2591], ["Ge", 0.0, 0.5, 0.2591], ["Ge", 0.25, 0.75, 0.2591], ["Ge", 0.5, 0.0, 0.2591], ["Ge", 0.75, 0.25, 0.2591], ["Ge", 0.5, 0.5, 0.2591], ["Ge", 0.75, 0.75, 0.2591], ["Ge", 0.125, 0.375, 0.216], ["Ge", 0.375, 0.125, 0.216], ["Ge", 0.125, 0.875, 0.216], ["Ge", 0.375, 0.625, 0.216], ["Ge", 0.625, 0.375, 0.216], ["Ge", 0.875, 0.125, 0.216], ["Ge", 0.625, 0.875, 0.216], ["Ge", 0.875, 0.625, 0.216], ["Ge", 0.0, 0.25, 0.1728], ["Ge", 0.25, 0.0, 0.1728], ["Ge", 0.0, 0.75, 0.1728], ["Ge", 0.25, 0.5, 0.1728], ["Ge", 0.5, 0.25, 0.1728], ["Ge", 0.75, 0.0, 0.1728], ["Ge", 0.5, 0.75, 0.1728], ["Ge", 0.75, 0.5, 0.1728], ["Ge", 0.125, 0.125, 0.1296], ["Ge", 0.375, 0.375, 0.1296], ["Ge", 0.125, 0.625, 0.1296], ["Ge", 0.375, 0.875, 0.1296], ["Ge", 0.625, 0.125, 0.1296], ["Ge", 0.875, 0.375, 0.1296], ["Ge", 0.625, 0.625, 0.1296], ["Ge", 0.875, 0.875, 0.1296], ["Ge", 0.9928, 0.0059, 0.0845], ["Ge", 0.2492, 0.2526, 0.0861], ["Ge", 0.9972, 0.5012, 0.0884], ["Ge", 0.25, 0.7517, 0.0881], ["Ge", 0.4981, 0.0008, 0.0869], ["Ge", 0.7511, 0.2487, 0.0844], ["Ge", 0.4944, 0.5031, 0.0846], ["Ge", 0.7485, 0.7564, 0.0859], ["Ge", 0.1251, 0.3845, 0.0457], ["Ge", 0.3635, 0.114, 0.0432], ["Ge", 0.1186, 0.8691, 0.0462], ["Ge", 0.3766, 0.6412, 0.0414], ["Ge", 0.6203, 0.3728, 0.0414], ["Ge", 0.8658, 0.1224, 0.0363], ["Ge", 0.6432, 0.9034, 0.0432], ["Ge", 0.8761, 0.626, 0.045], ["Ge", 0.996, 0.2702, 0.0018], ["Ge", 0.2536, 0.9665, 0.0004], ["Ge", 0.0067, 0.7386, 0.0003], ["Ge", 0.2192, 0.5393, 0.0047], ["Ge", 0.5024, 0.2256, 0.0024], ["Ge", 0.7305, 0.0212, 0.981], ["Ge", 0.5324, 0.7579, 0.0051], ["Ge", 0.7386, 0.5152, 0.0033], ["O", 0.5462, 0.4622, 0.7209], ["O", 0.9802, 0.2869, 0.6945], ["O", 0.3138, 0.5482, 0.6666], ["O", 0.434, 0.3613, 0.5535], ["Al", 0.5029, 0.1551, 0.9222], ["Al", 0.0993, 0.1789, 0.6714], ["O", 0.3162, 0.7176, 0.4912], ["Al", 0.6081, 0.481, 0.8294], ["Al", 0.1436, 0.8071, 0.7154], ["O", 0.4007, 0.9041, 0.4514], ["O", 0.518, 0.6129, 0.5367], ["O", 0.6182, 0.2478, 0.7242], ["O", 0.4931, 0.5653, 0.9187], ["O", 0.4142, 0.3109, 0.6771], ["Al", 0.1873, 0.7525, 0.876], ["Al", 0.739, 0.1467, 0.7377], ["Al", 0.8546, 0.5268, 0.8531], ["O", 0.4841, 0.7837, 0.8804], ["O", 0.1158, 0.6386, 0.9805], ["O", 0.9304, 0.3483, 0.521], ["Y", 0.1754, 0.155, 0.8218], ["Al", 0.5023, 0.8428, 0.6613], ["Al", 0.8941, 0.027, 0.8023], ["Al", 0.605, 0.9277, 0.5533], ["Al", 0.1867, 0.5277, 0.7076], ["Al", 0.5206, 0.4603, 0.5259], ["Al", 0.4042, 0.7153, 0.5353], ["Al", 0.3616, 0.2485, 0.525], ["Al", 0.7467, 0.7889, 0.6849], ["O", 0.1892, 0.3675, 0.8949], ["Y", 0.4148, 0.9355, 0.8413], ["Al", 0.1321, 0.2316, 0.9111], ["O", 0.8004, 0.7743, 0.4806], ["O", 0.2849, 0.8739, 0.8948], ["O", 0.0195, 0.0479, 0.6724], ["Al", 0.8903, 0.1602, 0.8838], ["O", 0.4124, 0.0972, 0.7236], ["Al", 0.1635, 0.9667, 0.9106], ["O", 0.919, 0.8065, 0.9635], ["O", 0.6843, 0.5064, 0.7831], ["O", 0.2831, 0.8837, 0.7206], ["O", 0.4854, 0.8999, 0.7747], ["O", 0.6052, 0.0317, 0.5911], ["Y", 0.5814, 0.2348, 0.5852], ["O", 0.1283, 0.1065, 0.4573], ["O", 0.8837, 0.8577, 0.6784], ["Al", 0.7841, 0.3214, 0.5241], ["O", 0.6406, 0.6411, 0.9946], ["Al", 0.4041, 0.4578, 0.6978], ["Al", 0.6437, 0.368, 0.7589], ["O", 0.8789, 0.4708, 0.6336], ["Al", 0.7245, 0.5251, 0.6439], ["Al", 0.1247, 0.8956, 0.8002], ["O", 0.4828, 0.446, 0.4748], ["O", 0.7608, 0.208, 0.5602], ["Al", 0.6695, 0.8881, 0.7787], ["O", 0.0542, 0.8496, 0.7553], ["Y", 0.659, 0.66, 0.9228], ["O", 0.705, 0.8117, 0.7346], ["Al", 0.4956, 0.057, 0.764], ["O", 0.7168, 0.6352, 0.6824], ["O", 0.1302, 0.5048, 0.8272], ["O", 0.9197, 0.9657, 0.5508], ["Y", 0.9924, 0.8906, 0.6226], ["Al", 0.4293, 0.6407, 0.8778], ["O", 0.1475, 0.7586, 0.8243], ["O", 0.486, 0.2586, 0.8832], ["Y", 0.7205, 0.6396, 0.5347], ["Al", 0.0678, 0.3176, 0.7383], ["O", 0.8142, 0.2636, 0.912], ["O", 0.1471, 0.8477, 0.6627], ["O", 0.1866, 0.239, 0.7149], ["Al", 0.3239, 0.869, 0.5852], ["O", 0.6818, 0.9979, 0.5092], ["O", 0.756, 0.0716, 0.69], ["O", 0.379, 0.8977, 0.6363], ["O", 0.5956, 0.1721, 0.6459], ["O", 0.4796, 0.7584, 0.7023], ["O", 0.4652, 0.5301, 0.8411], ["O", 0.2476, 0.1003, 0.6614], ["O", 0.2269, 0.2083, 0.5493], ["Al", 0.3274, 0.1936, 0.6969], ["Al", 0.0592, 0.4108, 0.8635], ["O", 0.9427, 0.9722, 0.4779], ["Al", 0.9014, 0.5963, 0.5992], ["Y", 0.1004, 0.0449, 0.5301], ["O", 0.3153, 0.2625, 0.4746], ["O", 0.6493, 0.7542, 0.8094], ["Al", 0.5735, 0.2967, 0.6765], ["O", 0.8474, 0.1529, 0.8309], ["Al", 0.7839, 0.7703, 0.8359], ["Y", 0.0421, 0.6238, 0.785], ["O", 0.6315, 0.4025, 0.6416], ["O", 0.72, 0.824, 0.5506], ["O", 0.6725, 0.427, 0.5342], ["O", 0.1553, 0.9985, 0.9618], ["O", 0.5672, 0.3395, 0.8074], ["O", 0.0253, 0.2457, 0.8708], ["Al", 0.9974, 0.3919, 0.6557], ["O", 0.9146, 0.0202, 0.9044], ["O", 0.2957, 0.4579, 0.9703], ["Y", 0.3097, 0.4981, 0.8005], ["O", 0.1912, 0.9386, 0.5742], ["O", 0.0371, 0.2465, 0.7838], ["O", 0.8032, 0.9067, 0.8106], ["O", 0.0732, 0.228, 0.9587], ["O", 0.3166, 0.3034, 0.8187], ["Al", 0.1124, 0.284, 0.5763], ["O", 0.4232, 0.2519, 0.9565], ["O", 0.4965, 0.1612, 0.5248], ["O", 0.8575, 0.3954, 0.4422], ["O", 0.6005, 0.1319, 0.9702], ["O", 0.8874, 0.6566, 0.8255], ["Al", 0.264, 0.95, 0.6709], ["O", 0.0083, 0.167, 0.5682], ["O", 0.6456, 0.8813, 0.6539], ["O", 0.0361, 0.0072, 0.8198], ["O", 0.0952, 0.5058, 0.664], ["O", 0.015, 0.6943, 0.6104], ["O", 0.917, 0.4131, 0.8252], ["Al", 0.8569, 0.3965, 0.9323], ["Al", 0.6122, 0.1258, 0.4916], ["Y", 0.1904, 0.5887, 0.6141], ["O", 0.9006, 0.3821, 0.9841], ["O", 0.7228, 0.2383, 0.4809], ["O", 0.4072, 0.6676, 0.7726], ["Al", 0.8684, 0.1024, 0.5749], ["O", 0.7461, 0.6202, 0.6013], ["O", 0.6502, 0.0436, 0.766], ["Al", 0.9179, 0.8677, 0.9131], ["Al", 0.4585, 0.2518, 0.8306], ["O", 0.7998, 0.7849, 0.8896], ["Y", 0.3708, 0.4125, 0.9153], ["O", 0.945, 0.4811, 0.8963], ["O", 0.6439, 0.62, 0.4538], ["Al", 0.6876, 0.0408, 0.6407], ["O", 0.7854, 0.2848, 0.7642], ["O", 0.2554, 0.9768, 0.8079], ["O", 0.8321, 0.0311, 0.6189], ["O", 0.2778, 0.6307, 0.8819], ["O", 0.07, 0.8399, 0.8985], ["O", 0.0932, 0.2852, 0.6297], ["Al", 0.8943, 0.0058, 0.6998], ["O", 0.1116, 0.4433, 0.5668], ["O", 0.1733, 0.666, 0.7304], ["O", 0.0526, 0.5248, 0.4778], ["O", 0.8812, 0.063, 0.7504], ["O", 0.4632, 0.1068, 0.8137], ["Y", 0.6014, 0.6444, 0.7474], ["O", 0.4718, 0.0135, 0.9058], ["O", 0.3076, 0.7136, 0.5783], ["O", 0.9068, 0.5797, 0.546], ["O", 0.7063, 0.5317, 0.8668], ["Al", 0.3941, 0.7982, 0.7455], ["Al", 0.8926, 0.2787, 0.802], ["Al", 0.0073, 0.4771, 0.5265], ["O", 0.5704, 0.1047, 0.442], ["O", 0.7512, 0.503, 0.9493], ["Al", 0.8177, 0.9066, 0.5126], ["O", 0.1981, 0.1053, 0.889], ["O", 0.4568, 0.8618, 0.5518], ["O", 0.3657, 0.8838, 0.9773], ["Al", 0.4321, 0.8722, 0.9265], ["O", 0.2995, 0.4512, 0.7366], ["O", 0.0714, 0.4693, 0.7431], ["O", 0.5517, 0.8023, 0.9534]]}, "definitions": "The barrier for holes is the channel's valence edge less the insulator's, and that for electrons is the insulator's conduction edge less the channel's. By our own rule, the glass's valence edge passes over one filled level for every 20 anions, which in oxides usually puts it 0.2 to 0.7 eV under the highest, and with nitrogen can put it further. Its conduction edge passes over up to as many empty levels that are spread over fewer than ten atoms.", "run_times": ["r²SCAN and HSE06 on the channel's crystal in our DFT code (8 atoms): 44 s on 16 vCPUs (Intel Xeon).", "melt, quench and vibrations of the glass with PET-MAD, 6 runs (115 atoms): 1,023 to 2,769 s each on 4 vCPUs (AMD EPYC, Intel Xeon).", "r²SCAN relaxation of the glass in our DFT code, 6 runs (115 atoms): 111 to 410 s each on 16 vCPUs (AMD EPYC, Intel Xeon).", "levels of the glass in our DFT code, once with HSE06 and twice with dielectric-dependent PBE0, 6 runs (115 atoms): 162 to 197 s each on 16 vCPUs (AMD EPYC).", "melt and quench of the insulator on the channel with PET-MAD, 10 runs (254 atoms): 640 to 1,597 s each on 16 vCPUs (AMD EPYC, Intel Xeon).", "r²SCAN relaxation of the stack in our DFT code, 10 runs (254 atoms): 214 to 675 s each on 16 vCPUs (AMD EPYC)."]}